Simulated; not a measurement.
{"formula": "Sr2Ta2O7", "space_group": "Cmcm", "property": "core-level binding energy in X-ray photoemission", "of": {"line": "Sr 3d5/2"}, "method": {"name": "HSE06 without the valence electrons' spin–orbit coupling, with a core electron taken out of one atom in a supercell of 88 atoms, and the valence electrons relaxed (ΔSCF)", "program": "dft", "known_error": "In our tests without moments, this calculation in HSE06 put 15 measured lines of elements past Ti too low by 0.4 to 2.8 eV, so only differences between one element's crystals should be set against measurements."}, "notes": ["The hole leaves the supercell charged. The DFT code adds 0.44 eV for its periodic images, with the electrons' permittivity of 3.9 to 4.2 that it gives in r²SCAN.", "Counted from the valence band's top, an energy tells as much of that top as of the atom's charge, and a spectrum that is counted from the Fermi level would lie higher.", "The sites of Sr are numbered as the structure lists them, and a value without a site is the mean over its atoms.", "The energies are the calculation's own, with no measured line to set their scale. In the supercell, the DFT code's search for a lower state of the electrons was off. Satellites, vibrations and surfaces are left out.", "The remaining notes are on the crystal's structure and ground state.", "In a wide-gap oxide of Ti, V, Nb, Ta, Mo or W, the gap in r²SCAN is typically 0 to 15% below the measured edge of absorption, by our tests."], "structure": {"cell": {"a": 3.958, "b": 27.316, "c": 5.702}, "sites": [["Sr", "4c", 0, 0.2865, 0.25], ["Sr", "4c", 0, 0.5533, 0.25], ["Ta", "4c", 0, 0.1597, 0.25], ["Ta", "4c", 0, 0.945, 0.25], ["O", "4a", 0, 0, 0], ["O", "4c", 0, 0.453, 0.25], ["O", "4c", 0, 0.6493, 0.25], ["O", "8f", 0, 0.0992, 0.0079], ["O", "8f", 0, 0.2063, 0.0119]], "relaxed_in": "r²SCAN", "starting_structure": "a calculated one from the Materials Project"}, "values": {"binding_energy_from_the_valence_band_top_eV": 129.55, "binding_energy_from_the_valence_band_top_by_site_eV": {"Sr1": 129.28, "Sr2": 129.82}, "counted_from": "the valence band's top"}, "ground_state": {"method": "r²SCAN", "program": "dft", "energy_above_hull_meV_per_atom": 0, "magnetic_order": "none"}, "notes_on_the_results": {"notes": ["The same calculation in plain r²SCAN gives a mean of 131.63 eV. Part of that difference is the core's own, and alike in all of the element's crystals."]}, "run_times": {"this_property": ["HSE06 single point (22 atoms, 16 k-points): 12 s on 16 vCPUs (AMD EPYC).", "r²SCAN DFPT permittivity and Born charges with their ground state (22 atoms, 40 k-points, further k-points of its own for the field's response): 14 s on 16 vCPUs (AMD EPYC).", "pydefect, image-charge correction: 2 s on 4 vCPUs (AMD EPYC).", "HSE06 ΔSCF core-level binding energy from a ground state and a spin-polarised core-hole run, 2 runs (88 atoms, 4 k-points): 18 to 24 min each on 32 vCPUs (AMD EPYC).", "r²SCAN single point (22 atoms, 16 k-points): 20 s on 4 vCPUs (Intel Xeon).", "r²SCAN ΔSCF core-level binding energy from a ground state and a spin-polarised core-hole run, 2 runs (88 atoms, 4 k-points): 44 to 49 s each on 16 vCPUs (AMD EPYC).", "Together these used 23 vCPU-hours."]}}